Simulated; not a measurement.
{"formula": "Hf2ON2", "space_group": "I4/mmm", "property": "point defect", "of": {"defect": "C on N's site"}, "method": {"name": "r²SCAN supercell at one k-point, searched from several starting structures in PBEsol, relaxed in VASP, given its energies by single points in our DFT code, corrected for its size, and set against HSE06's band edges", "program": "VASP 6.6.1 for the supercells' structures, with our DFT code for their energies, our DFT code for the band edges and the permittivity, and pydefect 0.10.1 for the correction", "known_error": "Twenty-four acceptors' levels were 0.26 eV from measured ones on average, and mostly too deep; formation energies were 0.5 eV off for Schottky and Frenkel pairs, nearly all in halides, and a like calculation of neutral oxygen vacancies was 0.8 eV off. All those tests but the oxygen vacancies' had VASP's energies for the supercells, and not our DFT code's. The cells weren't relaxed again in our DFT code, which would usually change the energies only slightly. A capture's relaxation and emission peak are more sensitive to that."}, "notes": ["Charges from +3 to −1 were calculated, in a supercell of 60 atoms whose images lie 10.9 Å apart. There, at one mean-value k-point, away from Γ, VASP relaxed 14 defect structures with PBEsol, and then, with r²SCAN, the best at each charge that the defect held. A relaxation stops, often at its first step in the second functional, once it is predicted to gain under 4 meV more in the first or 8 meV in the second, and that gain is counted. One that runs out of steps may have up to 50 meV left. The size correction (after Kumagai and Oba) uses a static permittivity of 6.4 to 15.0 by axis.", "N₂ and O₂ are taken as no richer than at 1000 K and 1 bar, and all else is at 0 K.", "The remaining notes are on the crystal's structure and ground state.", "The gap in r²SCAN is typically 20 to 30% too narrow, by our tests."], "caution": "Some of these results are doubtful; see the notes after them.", "values": {"host_band_gap_eV": 3.02, "stable_charges": [2, 1, 0, -1], "transition_levels": [{"charges": "+2/+1", "above_valence_band_eV": 0.12, "below_conduction_band_eV": 2.9}, {"charges": "+1/0", "above_valence_band_eV": 0.51, "below_conduction_band_eV": 2.52}, {"charges": "0/-1", "above_valence_band_eV": 1.02, "below_conduction_band_eV": 2.0}], "formation_energy_with_fermi_level_at_valence_band_top_eV": {"+2": 2.31, "+1": null, "0": 2.94, "-1": 3.96}, "formation_energy_with_fermi_level_in_mid_gap_eV": 2.45, "growth_for_these_energies": {"favours_the_defect": "most", "chemical_potentials_from_elements_at_0_K_eV": {"C": 0.0, "N": -1.48}, "in_equilibrium_with": ["the phases into which the crystal would decompose, in its place", "elemental C", "solid Hf₃O₃N₂ from our own calculations", "solid Hf₂CN from our own calculations"]}, "unpaired_electrons": {"+2": 3, "+1": null, "0": 1, "-1": 0}, "capture_of_a_carrier": {"charge_before": 0, "captures": "electron", "zero_phonon_line_eV": 2.0, "relaxation_energy_eV": 0.51, "mean_phonon_energy_meV": 61, "huang_rhys_factor": null, "classical_barrier_to_nonradiative_capture_eV": null, "emission_peak_if_radiative_eV": 1.49, "emission_width_at_300_K_eV": 0.46}}, "structure": {"cell": {"a": 3.991, "c": 10.852}, "sites": [["Hf", "4e", 0, 0, 0.179], ["O", "2a", 0, 0, 0], ["N", "4d", 0, 0.5, 0.25]], "relaxed_in": "r²SCAN", "starting_structure": "a calculated one from the Open Quantum Materials Database"}, "ground_state": {"method": "r²SCAN", "program": "our DFT code", "energy_above_hull_meV_per_atom": 46, "magnetic_order": "none"}, "notes_on_the_results": {"notes": ["Aligned by the mean electrostatic potential, HSE06's valence-band top lies 0.43 eV below r²SCAN's, and its conduction-band bottom 0.21 eV above r²SCAN's, whose gap is 2.38 eV with the supercell's settings. These values leave out spin–orbit coupling, which hardly changes the ground state's gap. Unless it is said below, a deep level stays put while those edges move, so its depth changes by that edge's shift.", "The formation energies and levels are from single points in our DFT code with r²SCAN, at the same k-point, on the structures that VASP relaxed: the perfect cell's and the defect's at charges of +3, +2, +1, 0 and −1, and also as the trapped hole distorts it. The elements' energies are our DFT code's too, as the chemical potentials are. The structures, the spins, the orbitals that decide which states count and the relaxation that follows a capture are VASP's. So are r²SCAN's own gap and band edges above.", "At a charge of −1, it has 4 Hf at 2.13 Å, where N had 4 Hf at 2.14 Å. At a charge of 0, with one unpaired electron and 52% of the atoms' spin on one C, it has 4 Hf at 2.19 Å, where N had 4 Hf at 2.14 Å. At a charge of +1, with two unpaired electrons and 39% of the atoms' spin on one C, it has 4 Hf at 2.22 Å, where N had 4 Hf at 2.14 Å. At a charge of +2, with three unpaired electrons and 36% of the atoms' spin on one C, it has 4 Hf at 2.25 Å, where N had 4 Hf at 2.14 Å.", "These energies put the crystal 43 meV per atom above its competing phases of other formulas, so it is taken as level with them, which narrows the chemical potentials' range or fixes them.", "At a charge of 0 the defect can capture an electron from the conduction-band bottom, which frees 2.00 eV. The atoms then move, by 1.7 amu^½ Å in mass-weighted distance, and give 0.51 eV to phonons, so the emission peaks at 1.49 eV. Of that relaxation, 0.21 eV is the correction for the cell's size, mostly for the ions' polarisation beyond it. The motion and its forces are only those within the cell. By the forces that set off that motion, the phonons' mean energy is 61 meV. That makes the band 0.41 eV wide at half its height in the cold, and 0.46 eV at 300 K. The classical barrier to capture and the Huang–Rhys factor are too sensitive to the small forces that were left on the initial structure to be given. Any error in HSE06's gap passes into these energies. Stiff modes rule the phonons' mean energy, so a Huang–Rhys factor made from it would be a lower bound. In our tests in GaN, this method's emission peaks were 0.15 to 0.9 eV too low.", "That near the valence-band top, and at so high a charge, (+2/+1) may not lie in the gap at all, given the error of the correction for the cell's size.", "The level (+2/+1) lies inside r²SCAN's own valence band, and would leave the gap if it moved with that edge to HSE06's. Each charge's spin was chosen in PBEsol, at a k-point that splits degenerate levels, so a higher one may be the true one. Only the nearest neighbours are listed, so longer bonds may be left out. HSE06 often makes so wide a gap too narrow, by a few tenths of an eV or, in the widest, by over 2 eV, so levels may lie further from one edge or both than is given, and one just inside the true gap may be missed. The edges' error also passes into the formation energies of charged states, and of those with a shallow or localised carrier.", "With two or more holes, this defect may have a lower structure than the search found, since the atoms around it can then bond or move in more ways than were tried. So the values that this is likeliest to change aren't given, and the others are for the structures that were found.", "The remaining notes are on the crystal's structure and ground state.", "The crystal's relaxation began in space group C2/m with 5 atoms in the primitive cell, and ended within 0.03 Å of the higher symmetry of space group I4/mmm.", "The crystal lies 46 meV per atom above another structure of this formula, one from the Materials Project in space group P1."]}, "run_times": {"this_property": ["Our DFT code, r²SCAN single point, 9 runs: from 4 s (5 atoms, 128 k-points) to 87 s (60 atoms, 1 k-point, spin-polarised, charged cell) on 4 vCPUs, summing to 5.8 min.", "Our DFT code, HSE06 single point with band energies (5 atoms, 128 k-points, bands at 5 k-points): 42 s on 16 vCPUs (AMD EPYC).", "Our DFT code, r²SCAN single point with band energies, 2 runs (5 atoms, 243 k-points): 5 s (bands at 4 k-points) and 12 s (bands at 22 k-points) on 4 vCPUs.", "Our DFT code, r²SCAN DFPT Γ-point phonons, permittivity and Born charges with their ground state (5 atoms, 192 k-points, 768-point k-mesh for the field's response in a reduced basis, 2,160-point k-mesh for the sum of the electric susceptibility): 2.3 min on 16 vCPUs (AMD EPYC).", "pydefect, finite-size charge corrections, 25 runs: 2 to 4 s each on 4 vCPUs, summing to 70 s.", "Its runs, timed or not, include those on the perfect crystal, and any on an element, but not those behind its hull of competing phases."]}}